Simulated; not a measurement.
{"series": "H₂O splitting across the bonds of organosilicate glass (SiCOH) with two methyl groups to three Si", "what_changes": "the bond", "about": "These values are gathered from the members' own records, and the series may have further members that aren't given here. A pair of members is compared in the methods that have both. The methods disagree on it if two put it in opposite orders, each by more than any stated margin, and it's otherwise too close to tell if one is within that margin. Signs are counted likewise. A percentage is null where the mean size is within the margin. Agreement between methods doesn't show that they're right.", "quantities": [{"quantity": "the lowest top over the free gas, in eV", "methods_and_checks": ["Plane-wave PAW DFT in VASP 6.6.1, at Γ, in periodic amorphous cells with no surface, which a learned potential quenched or annealed and DFT relaxed. The learned potential PET-MAD searched the bonds, and r²SCAN+rVV10 repeated a few. The other methods are single points at its structures. A molecule H–Y splits across a bond M–X, to give M–Y and X–H. It reacts, with no second one to help it, and energies have no zero-point term. A top is a path's highest saddle, and its barrier counts from the lowest minimum found before it, inside the film. A lowest value is among the few bonds that DFT repeated, and a typical one is a mean over about three near the potential's median. Energies over the free gas include the strain of making room in a cell of fixed volume, which a surface would spare, and which can outweigh the bonds' own energies in a dense film or for a large molecule. At a metal, Y usually ends among several cations, of which M is only one and needn't be the nearest, so a film's different bonds can give much the same products. In a silicate X may have no second Si, so that the reaction there cuts no bridge between two Si. These reactions missed our thin check against measurements: the lowest energies of reaction were about 1.1 eV (530%) too low, the measured ones lay between our lowest and typical ones, and one of three orders was wrong. In small molecules all four functionals put such tops about 0.2 eV (15%) under CCSD(T)'s, so their agreement doesn't bound the error. A typical value is also unsure by about 0.2 eV (11 to 27%), from the choice of bonds. In films with a metal, a harder search moved values by up to 0.4 eV (about half their size), and a large molecule's typical ones by far more."], "members": [{"member": "Si–CH₃", "r²SCAN+rVV10": 1.52, "r²SCAN": 1.73, "rev-vdW-DF2": 1.59, "PBE0-D3(BJ)": 1.69}, {"member": "Si–O", "r²SCAN+rVV10": 0.83, "r²SCAN": 1.02, "rev-vdW-DF2": 0.86, "PBE0-D3(BJ)": 0.94}], "agreement": {"margin": 0.1, "all methods": {"on_each_member's_sign": {"agree": 2, "disagree": 0}, "on_each_pair's_order": {"agree": 1, "disagree": 0}}, "r²SCAN against r²SCAN+rVV10": {"on_each_member's_sign": {"agree": 2, "disagree": 0}, "on_each_pair's_order": {"agree": 1, "disagree": 0}, "mean_difference": 0.2, "mean_absolute_difference_as_percent_of_the_mean_size": 17.0, "mean_absolute_difference_in_changes_between_members_as_percent_of_their_mean_size": 2.9}, "rev-vdW-DF2 against r²SCAN+rVV10": {"on_each_member's_sign": {"agree": 2, "disagree": 0}, "on_each_pair's_order": {"agree": 1, "disagree": 0}, "mean_difference": 0.05, "mean_absolute_difference_as_percent_of_the_mean_size": 4.3, "mean_absolute_difference_in_changes_between_members_as_percent_of_their_mean_size": 5.8}, "PBE0-D3(BJ) against r²SCAN+rVV10": {"on_each_member's_sign": {"agree": 2, "disagree": 0}, "on_each_pair's_order": {"agree": 1, "disagree": 0}, "mean_difference": 0.14, "mean_absolute_difference_as_percent_of_the_mean_size": 11.9, "mean_absolute_difference_in_changes_between_members_as_percent_of_their_mean_size": 8.7}}}, {"quantity": "the barrier at the bond with the lowest top, in eV", "methods_and_checks": ["Plane-wave PAW DFT in VASP 6.6.1, at Γ, in periodic amorphous cells with no surface, which a learned potential quenched or annealed and DFT relaxed. The learned potential PET-MAD searched the bonds, and r²SCAN+rVV10 repeated a few. The other methods are single points at its structures. A molecule H–Y splits across a bond M–X, to give M–Y and X–H. It reacts, with no second one to help it, and energies have no zero-point term. A top is a path's highest saddle, and its barrier counts from the lowest minimum found before it, inside the film. A lowest value is among the few bonds that DFT repeated, and a typical one is a mean over about three near the potential's median. Energies over the free gas include the strain of making room in a cell of fixed volume, which a surface would spare, and which can outweigh the bonds' own energies in a dense film or for a large molecule. At a metal, Y usually ends among several cations, of which M is only one and needn't be the nearest, so a film's different bonds can give much the same products. In a silicate X may have no second Si, so that the reaction there cuts no bridge between two Si. These reactions missed our thin check against measurements: the lowest energies of reaction were about 1.1 eV (530%) too low, the measured ones lay between our lowest and typical ones, and one of three orders was wrong. In small molecules all four functionals put such tops about 0.2 eV (15%) under CCSD(T)'s, so their agreement doesn't bound the error. A typical value is also unsure by about 0.2 eV (11 to 27%), from the choice of bonds. In films with a metal, a harder search moved values by up to 0.4 eV (about half their size), and a large molecule's typical ones by far more."], "members": [{"member": "Si–CH₃", "r²SCAN+rVV10": 1.97, "r²SCAN": 1.99, "rev-vdW-DF2": 1.93, "PBE0-D3(BJ)": 2.03}, {"member": "Si–O", "r²SCAN+rVV10": 1.31, "r²SCAN": 1.34, "rev-vdW-DF2": 1.28, "PBE0-D3(BJ)": 1.35}], "agreement": {"margin": 0.1, "all methods": {"on_each_member's_sign": {"agree": 2, "disagree": 0}, "on_each_pair's_order": {"agree": 1, "disagree": 0}}, "r²SCAN against r²SCAN+rVV10": {"on_each_member's_sign": {"agree": 2, "disagree": 0}, "on_each_pair's_order": {"agree": 1, "disagree": 0}, "mean_difference": 0.025, "mean_absolute_difference_as_percent_of_the_mean_size": 1.5, "mean_absolute_difference_in_changes_between_members_as_percent_of_their_mean_size": 1.5}, "rev-vdW-DF2 against r²SCAN+rVV10": {"on_each_member's_sign": {"agree": 2, "disagree": 0}, "on_each_pair's_order": {"agree": 1, "disagree": 0}, "mean_difference": -0.035, "mean_absolute_difference_as_percent_of_the_mean_size": 2.1, "mean_absolute_difference_in_changes_between_members_as_percent_of_their_mean_size": 1.5}, "PBE0-D3(BJ) against r²SCAN+rVV10": {"on_each_member's_sign": {"agree": 2, "disagree": 0}, "on_each_pair's_order": {"agree": 1, "disagree": 0}, "mean_difference": 0.05, "mean_absolute_difference_as_percent_of_the_mean_size": 3.0, "mean_absolute_difference_in_changes_between_members_as_percent_of_their_mean_size": 3.0}}}, {"quantity": "the lowest energy of reaction, in eV", "methods_and_checks": ["Plane-wave PAW DFT in VASP 6.6.1, at Γ, in periodic amorphous cells with no surface, which a learned potential quenched or annealed and DFT relaxed. The learned potential PET-MAD searched the bonds, and r²SCAN+rVV10 repeated a few. The other methods are single points at its structures. A molecule H–Y splits across a bond M–X, to give M–Y and X–H. It reacts, with no second one to help it, and energies have no zero-point term. A top is a path's highest saddle, and its barrier counts from the lowest minimum found before it, inside the film. A lowest value is among the few bonds that DFT repeated, and a typical one is a mean over about three near the potential's median. Energies over the free gas include the strain of making room in a cell of fixed volume, which a surface would spare, and which can outweigh the bonds' own energies in a dense film or for a large molecule. At a metal, Y usually ends among several cations, of which M is only one and needn't be the nearest, so a film's different bonds can give much the same products. In a silicate X may have no second Si, so that the reaction there cuts no bridge between two Si. These reactions missed our thin check against measurements: the lowest energies of reaction were about 1.1 eV (530%) too low, the measured ones lay between our lowest and typical ones, and one of three orders was wrong. In small molecules all four functionals put such tops about 0.2 eV (15%) under CCSD(T)'s, so their agreement doesn't bound the error. A typical value is also unsure by about 0.2 eV (11 to 27%), from the choice of bonds. In films with a metal, a harder search moved values by up to 0.4 eV (about half their size), and a large molecule's typical ones by far more."], "members": [{"member": "Si–CH₃", "r²SCAN+rVV10": -1.35, "r²SCAN": -1.44, "rev-vdW-DF2": -1.24, "PBE0-D3(BJ)": -1.23}, {"member": "Si–O", "r²SCAN+rVV10": -0.49, "r²SCAN": -0.33, "rev-vdW-DF2": -0.45, "PBE0-D3(BJ)": -0.41}], "agreement": {"margin": 0.1, "all methods": {"on_each_member's_sign": {"agree": 2, "disagree": 0}, "on_each_pair's_order": {"agree": 1, "disagree": 0}}, "r²SCAN against r²SCAN+rVV10": {"on_each_member's_sign": {"agree": 2, "disagree": 0}, "on_each_pair's_order": {"agree": 1, "disagree": 0}, "mean_difference": 0.035, "mean_absolute_difference_as_percent_of_the_mean_size": 13.6, "mean_absolute_difference_in_changes_between_members_as_percent_of_their_mean_size": 29.1}, "rev-vdW-DF2 against r²SCAN+rVV10": {"on_each_member's_sign": {"agree": 2, "disagree": 0}, "on_each_pair's_order": {"agree": 1, "disagree": 0}, "mean_difference": 0.075, "mean_absolute_difference_as_percent_of_the_mean_size": 8.2, "mean_absolute_difference_in_changes_between_members_as_percent_of_their_mean_size": 8.1}, "PBE0-D3(BJ) against r²SCAN+rVV10": {"on_each_member's_sign": {"agree": 2, "disagree": 0}, "on_each_pair's_order": {"agree": 1, "disagree": 0}, "mean_difference": 0.1, "mean_absolute_difference_as_percent_of_the_mean_size": 10.9, "mean_absolute_difference_in_changes_between_members_as_percent_of_their_mean_size": 4.7}}}, {"quantity": "a typical top over the free gas, in eV", "methods_and_checks": ["Plane-wave PAW DFT in VASP 6.6.1, at Γ, in periodic amorphous cells with no surface, which a learned potential quenched or annealed and DFT relaxed. The learned potential PET-MAD searched the bonds, and r²SCAN+rVV10 repeated a few. The other methods are single points at its structures. A molecule H–Y splits across a bond M–X, to give M–Y and X–H. It reacts, with no second one to help it, and energies have no zero-point term. A top is a path's highest saddle, and its barrier counts from the lowest minimum found before it, inside the film. A lowest value is among the few bonds that DFT repeated, and a typical one is a mean over about three near the potential's median. Energies over the free gas include the strain of making room in a cell of fixed volume, which a surface would spare, and which can outweigh the bonds' own energies in a dense film or for a large molecule. At a metal, Y usually ends among several cations, of which M is only one and needn't be the nearest, so a film's different bonds can give much the same products. In a silicate X may have no second Si, so that the reaction there cuts no bridge between two Si. These reactions missed our thin check against measurements: the lowest energies of reaction were about 1.1 eV (530%) too low, the measured ones lay between our lowest and typical ones, and one of three orders was wrong. In small molecules all four functionals put such tops about 0.2 eV (15%) under CCSD(T)'s, so their agreement doesn't bound the error. A typical value is also unsure by about 0.2 eV (11 to 27%), from the choice of bonds. In films with a metal, a harder search moved values by up to 0.4 eV (about half their size), and a large molecule's typical ones by far more."], "members": [{"member": "Si–CH₃", "note": "It's over 3 bonds.", "r²SCAN+rVV10": 1.72, "r²SCAN": 1.91, "rev-vdW-DF2": 1.75, "PBE0-D3(BJ)": 1.88}, {"member": "Si–O", "note": "It's over 3 bonds.", "r²SCAN+rVV10": 1.38, "r²SCAN": 1.56, "rev-vdW-DF2": 1.35, "PBE0-D3(BJ)": 1.49}], "agreement": {"margin": 0.1, "all methods": {"on_each_member's_sign": {"agree": 2, "disagree": 0}, "on_each_pair's_order": {"agree": 1, "disagree": 0}}, "r²SCAN against r²SCAN+rVV10": {"on_each_member's_sign": {"agree": 2, "disagree": 0}, "on_each_pair's_order": {"agree": 1, "disagree": 0}, "mean_difference": 0.185, "mean_absolute_difference_as_percent_of_the_mean_size": 11.9, "mean_absolute_difference_in_changes_between_members_as_percent_of_their_mean_size": 2.9}, "rev-vdW-DF2 against r²SCAN+rVV10": {"on_each_member's_sign": {"agree": 2, "disagree": 0}, "on_each_pair's_order": {"agree": 1, "disagree": 0}, "mean_difference": 0.0, "mean_absolute_difference_as_percent_of_the_mean_size": 1.9, "mean_absolute_difference_in_changes_between_members_as_percent_of_their_mean_size": 17.6}, "PBE0-D3(BJ) against r²SCAN+rVV10": {"on_each_member's_sign": {"agree": 2, "disagree": 0}, "on_each_pair's_order": {"agree": 1, "disagree": 0}, "mean_difference": 0.135, "mean_absolute_difference_as_percent_of_the_mean_size": 8.7, "mean_absolute_difference_in_changes_between_members_as_percent_of_their_mean_size": 14.7}}}, {"quantity": "a typical barrier, in eV", "methods_and_checks": ["Plane-wave PAW DFT in VASP 6.6.1, at Γ, in periodic amorphous cells with no surface, which a learned potential quenched or annealed and DFT relaxed. The learned potential PET-MAD searched the bonds, and r²SCAN+rVV10 repeated a few. The other methods are single points at its structures. A molecule H–Y splits across a bond M–X, to give M–Y and X–H. It reacts, with no second one to help it, and energies have no zero-point term. A top is a path's highest saddle, and its barrier counts from the lowest minimum found before it, inside the film. A lowest value is among the few bonds that DFT repeated, and a typical one is a mean over about three near the potential's median. Energies over the free gas include the strain of making room in a cell of fixed volume, which a surface would spare, and which can outweigh the bonds' own energies in a dense film or for a large molecule. At a metal, Y usually ends among several cations, of which M is only one and needn't be the nearest, so a film's different bonds can give much the same products. In a silicate X may have no second Si, so that the reaction there cuts no bridge between two Si. These reactions missed our thin check against measurements: the lowest energies of reaction were about 1.1 eV (530%) too low, the measured ones lay between our lowest and typical ones, and one of three orders was wrong. In small molecules all four functionals put such tops about 0.2 eV (15%) under CCSD(T)'s, so their agreement doesn't bound the error. A typical value is also unsure by about 0.2 eV (11 to 27%), from the choice of bonds. In films with a metal, a harder search moved values by up to 0.4 eV (about half their size), and a large molecule's typical ones by far more."], "members": [{"member": "Si–CH₃", "note": "It's over 3 bonds.", "r²SCAN+rVV10": 2.18, "r²SCAN": 2.2, "rev-vdW-DF2": 2.14, "PBE0-D3(BJ)": 2.27}, {"member": "Si–O", "note": "It's over 3 bonds.", "r²SCAN+rVV10": 1.82, "r²SCAN": 1.84, "rev-vdW-DF2": 1.7, "PBE0-D3(BJ)": 1.84}], "agreement": {"margin": 0.1, "all methods": {"on_each_member's_sign": {"agree": 2, "disagree": 0}, "on_each_pair's_order": {"agree": 1, "disagree": 0}}, "r²SCAN against r²SCAN+rVV10": {"on_each_member's_sign": {"agree": 2, "disagree": 0}, "on_each_pair's_order": {"agree": 1, "disagree": 0}, "mean_difference": 0.02, "mean_absolute_difference_as_percent_of_the_mean_size": 1.0, "mean_absolute_difference_in_changes_between_members_as_percent_of_their_mean_size": 0.0}, "rev-vdW-DF2 against r²SCAN+rVV10": {"on_each_member's_sign": {"agree": 2, "disagree": 0}, "on_each_pair's_order": {"agree": 1, "disagree": 0}, "mean_difference": -0.08, "mean_absolute_difference_as_percent_of_the_mean_size": 4.0, "mean_absolute_difference_in_changes_between_members_as_percent_of_their_mean_size": 22.2}, "PBE0-D3(BJ) against r²SCAN+rVV10": {"on_each_member's_sign": {"agree": 2, "disagree": 0}, "on_each_pair's_order": {"agree": 1, "disagree": 0}, "mean_difference": 0.055, "mean_absolute_difference_as_percent_of_the_mean_size": 2.7, "mean_absolute_difference_in_changes_between_members_as_percent_of_their_mean_size": 19.4}}}, {"quantity": "a typical energy of reaction, in eV", "methods_and_checks": ["Plane-wave PAW DFT in VASP 6.6.1, at Γ, in periodic amorphous cells with no surface, which a learned potential quenched or annealed and DFT relaxed. The learned potential PET-MAD searched the bonds, and r²SCAN+rVV10 repeated a few. The other methods are single points at its structures. A molecule H–Y splits across a bond M–X, to give M–Y and X–H. It reacts, with no second one to help it, and energies have no zero-point term. A top is a path's highest saddle, and its barrier counts from the lowest minimum found before it, inside the film. A lowest value is among the few bonds that DFT repeated, and a typical one is a mean over about three near the potential's median. Energies over the free gas include the strain of making room in a cell of fixed volume, which a surface would spare, and which can outweigh the bonds' own energies in a dense film or for a large molecule. At a metal, Y usually ends among several cations, of which M is only one and needn't be the nearest, so a film's different bonds can give much the same products. In a silicate X may have no second Si, so that the reaction there cuts no bridge between two Si. These reactions missed our thin check against measurements: the lowest energies of reaction were about 1.1 eV (530%) too low, the measured ones lay between our lowest and typical ones, and one of three orders was wrong. In small molecules all four functionals put such tops about 0.2 eV (15%) under CCSD(T)'s, so their agreement doesn't bound the error. A typical value is also unsure by about 0.2 eV (11 to 27%), from the choice of bonds. In films with a metal, a harder search moved values by up to 0.4 eV (about half their size), and a large molecule's typical ones by far more."], "members": [{"member": "Si–CH₃", "note": "It's over 3 bonds.", "r²SCAN+rVV10": -1.21, "r²SCAN": -1.28, "rev-vdW-DF2": -1.08, "PBE0-D3(BJ)": -1.08}, {"member": "Si–O", "note": "It's over 3 bonds.", "r²SCAN+rVV10": 0.01, "r²SCAN": 0.18, "rev-vdW-DF2": 0.05, "PBE0-D3(BJ)": 0.08}], "agreement": {"margin": 0.1, "all methods": {"on_each_member's_sign": {"agree": 1, "disagree": 0, "too_close_to_tell": 1}, "on_each_pair's_order": {"agree": 1, "disagree": 0}}, "r²SCAN against r²SCAN+rVV10": {"on_each_member's_sign": {"agree": 1, "disagree": 0, "too_close_to_tell": 1}, "on_each_pair's_order": {"agree": 1, "disagree": 0}, "mean_difference": 0.05, "mean_absolute_difference_as_percent_of_the_mean_size": 19.7, "mean_absolute_difference_in_changes_between_members_as_percent_of_their_mean_size": 19.7}, "rev-vdW-DF2 against r²SCAN+rVV10": {"on_each_member's_sign": {"agree": 1, "disagree": 0, "too_close_to_tell": 1}, "on_each_pair's_order": {"agree": 1, "disagree": 0}, "mean_difference": 0.085, "mean_absolute_difference_as_percent_of_the_mean_size": 13.9, "mean_absolute_difference_in_changes_between_members_as_percent_of_their_mean_size": 7.4}, "PBE0-D3(BJ) against r²SCAN+rVV10": {"on_each_member's_sign": {"agree": 1, "disagree": 0, "too_close_to_tell": 1}, "on_each_pair's_order": {"agree": 1, "disagree": 0}, "mean_difference": 0.1, "mean_absolute_difference_as_percent_of_the_mean_size": 16.4, "mean_absolute_difference_in_changes_between_members_as_percent_of_their_mean_size": 4.9}}}]}